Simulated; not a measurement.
{"formula": "C11H12Cl3NO3", "space_group": "P-1", "property": "relaxed structure and formation energy", "method": {"name": "r²SCAN+rVV10", "program": "dft", "known_error": "On molecular and organic crystals with hydrogen in our tests, none with a Hubbard U, it put 14 formation energies 0.1 eV per atom below their measured enthalpies, and made volumes 5% too small, on average. Its competing phases and elements may have used any of our builds. Put on one zero, their energies agreed within 0.13 meV per atom in nine of ten, but about one magnetic run in fifty ended in another state."}, "notes": ["The hull is built from a list of measured and predicted phases of these elements, in the same method. Most of those were relaxed by a learned potential and then loosely by DFT, which in a few left the potential's cell as it was.", "The formation energy leaves out zero-point energy, which matters with so much hydrogen, and in our tests those of compounds rich in N–H bonds lay 0.06 to 0.19 eV per atom below their measured enthalpies.", "The cohesive energy is relative to free atoms, and not to free molecules.", "An organic compound can lie far above the hull and still keep, since its bonds change only over high barriers.", "The groups are judged by their atoms' distances, and leave out bonds to metals.", "A label such as C1 counts that element's sites, in the structure's order.", "The formation energy is relative to graphite, H₂ molecules, O₂ molecules, N₂ molecules and Cl₂ molecules.", "Our list of phases has no other structure of this formula, so none was compared.", "In a crystal of molecules, the gap in r²SCAN+rVV10 was typically 35 to 45% narrower than by G₀W₀ in our tests."], "structure": {"cell": {"a": 6.332, "b": 9.497, "c": 11.324, "alpha": 89.87, "beta": 77.06, "gamma": 84.54}, "sites": [["C", "2i", 0.0306, 0.3985, 0.265], ["C", "2i", 0.0994, 0.2985, 0.4505], ["C", "2i", 0.1222, 0.6838, 0.4967], ["C", "2i", 0.1131, 0.4432, 0.1362], ["C", "2i", 0.1913, 0.5848, 0.682], ["C", "2i", 0.1752, 0.3396, 0.3321], ["C", "2i", 0.1927, 0.2208, 0.0204], ["C", "2i", 0.2341, 0.5758, 0.1313], ["C", "2i", 0.2677, 0.6259, 0.5633], ["C", "2i", 0.3177, 0.0267, 0.8847], ["C", "2i", 0.4343, 0.0559, 0.7556], ["H", "2i", -0.0271, 0.4676, 0.0954], ["H", "2i", 0.1269, 0.6602, 0.186], ["H", "2i", 0.1435, 0.0299, 0.8903], ["H", "2i", 0.1817, 0.7169, 0.4046], ["H", "2i", 0.213, 0.2506, 0.5012], ["H", "2i", 0.1939, 0.6866, 0.9897], ["H", "2i", 0.3049, 0.5429, 0.7355], ["H", "2i", 0.3479, 0.3224, 0.2906], ["H", "2i", 0.3791, 0.9223, 0.9094], ["H", "2i", 0.3773, 0.5534, 0.17], ["H", "2i", 0.425, 0.3471, 0.0372], ["H", "2i", 0.441, 0.6152, 0.5236], ["O", "2i", 0.0025, 0.1963, 0.0299], ["O", "2i", 0.3071, 0.6184, 0.0101], ["O", "2i", 0.3639, 0.1288, 0.9639], ["N", "2i", 0.2618, 0.3335, 0.0634], ["Cl", "2i", 0.2781, 0.9642, 0.2602], ["Cl", "2i", 0.3517, 0.233, 0.7175], ["Cl", "2i", 0.3572, 0.9333, 0.6588]], "relaxed_in": "r²SCAN+rVV10", "before_relaxation": {"source": "a measured one from the Crystallography Open Database", "space_group": "P-1", "cell": {"a": 6.515, "b": 9.663, "c": 11.512, "alpha": 88.86, "beta": 77.47, "gamma": 85.8}, "sites": [["C", "2i", 0.0401, 0.3934, 0.261], ["C", "2i", 0.099, 0.2905, 0.4438], ["C", "2i", 0.1104, 0.6864, 0.5048], ["C", "2i", 0.1222, 0.4399, 0.1341], ["C", "2i", 0.173, 0.5849, 0.6868], ["C", "2i", 0.1756, 0.3304, 0.3269], ["C", "2i", 0.1927, 0.2257, 0.0194], ["C", "2i", 0.2403, 0.5715, 0.1301], ["C", "2i", 0.2472, 0.6249, 0.5694], ["C", "2i", 0.3083, 0.0335, 0.8907], ["C", "2i", 0.4168, 0.0602, 0.763], ["H", "2i", 0.003, 0.4598, 0.097], ["H", "2i", 0.151, 0.64, 0.1795], ["H", "2i", 0.162, 0.033, 0.897], ["H", "2i", 0.162, 0.714, 0.426], ["H", "2i", 0.194, 0.248, 0.485], ["H", "2i", 0.217, 0.667, 0.997], ["H", "2i", 0.268, 0.543, 0.738], ["H", "2i", 0.32, 0.31, 0.291], ["H", "2i", 0.361, 0.947, 0.9169], ["H", "2i", 0.364, 0.553, 0.1658], ["H", "2i", 0.377, 0.342, 0.0457], ["H", "2i", 0.391, 0.614, 0.534], ["O", "2i", 0.0088, 0.2025, 0.0268], ["O", "2i", 0.3082, 0.6195, 0.0113], ["O", "2i", 0.3567, 0.1379, 0.9641], ["N", "2i", 0.2633, 0.3341, 0.0633], ["Cl", "2i", 0.3055, 0.9519, 0.2539], ["Cl", "2i", 0.335, 0.2294, 0.7182], ["Cl", "2i", 0.3432, 0.9345, 0.6737]]}}, "values": {"formation_energy_eV_per_atom": -0.301, "energy_above_hull_meV_per_atom": 272, "cohesive_energy_eV_per_atom": 4.64, "band_gap_eV": 3.89, "gap_is_direct": false, "least_direct_gap_eV": 3.91, "density_g_per_cm3": 1.57, "volume_Å3_per_atom": 11.01, "magnetic_order": "none", "covalent_groups_of_non_metals_per_formula_unit": {"C11H12Cl3NO3": 1}, "dimensions_of_bonding": 0, "is_polar": false, "nearest_neighbours_Å": {"H–O": 0.99, "H–N": 1.03, "C–H": 1.08, "C–O": 1.23, "C–C": 1.39, "C–Cl": 1.77}, "neighbours": {"C1": "3 C (2 at 1.39 and 1 at 1.51 Å)", "C2, C3, C5, C6 and C9": "1 H at 1.08 to 1.09 Å and 2 C at 1.39 Å (C–C–C 120°)", "C4": "1 H at 1.09 Å, 1 N at 1.46 Å and 2 C at 1.51 and 1.53 Å", "C7": "2 O at 1.23 and 1.36 Å and 1 N at 1.33 Å", "C8 and C10": "2 H at 1.09 to 1.10 Å (108 to 110° apart), 1 O at 1.42 Å and 1 C at 1.52 to 1.53 Å (O–C–C 109 to 111°)", "C11": "1 C at 1.52 Å and 3 Cl (1 at 1.77, 1 at 1.78 and 1 at 1.79 Å)", "H1, H2, H3, H4, H5, H7, H8, H9, H10 and H12": "1 C at 1.08 to 1.10 Å", "H6": "1 O at 0.99 Å, facing 1 O at 1.64 Å (O–H···O 174°)", "H11": "1 N at 1.03 Å, facing 1 O at 1.72 Å (N–H···O 176°)", "O1": "1 C at 1.23 Å", "O2": "1 H at 0.99 Å and 1 C at 1.42 Å", "O3": "2 C at 1.36 and 1.42 Å (116° apart)", "N": "1 H at 1.03 Å and 2 C at 1.33 and 1.46 Å (C–N–C 122°)", "Cl1, Cl2 and Cl3": "1 C at 1.77 to 1.79 Å"}, "lowest_mixture_of_other_formulas": [{"formula": "C", "share_of_atoms": 0.367}, {"formula": "(H3O)Cl", "space_group": "R3m", "share_of_atoms": 0.25, "formation_energy_eV_per_atom": -0.969, "structure_is_from": "the Materials Project"}, {"formula": "NH4Cl", "space_group": "P-43m", "share_of_atoms": 0.2, "formation_energy_eV_per_atom": -0.706, "structure_is_from": "the Materials Project"}, {"formula": "(H3O)Cl·2H2O", "space_group": "Cc", "share_of_atoms": 0.183, "formation_energy_eV_per_atom": -1.036, "structure_is_from": "the Materials Project"}], "energy_above_that_mixture_meV_per_atom": 272}, "measured": ["Measured at 200 K: a = 6.515 Å, b = 9.663 Å, c = 11.512 Å, α = 88.86°, β = 77.47° and γ = 85.80° (Journal of Organic Chemistry, 2012; COD 4027558). The relaxed volume is 6.4% smaller. In the measured cell, the relaxed fractional coordinates put every atom but H within 0.21 Å of its measured place, and every H within 0.33 Å. A measured place of H is often rough, above all where it was found with X-rays, which hardly see H and put it too near the atom that it is bonded to."], "notes_on_the_results": {"notes": ["DFT reaches this structure both by itself and after a learned potential has taken the relaxation's first steps. No distortion of lower symmetry was looked for, except any that an order of spins or orbitals brings, so the crystal may be unstable against one.", "Its volume ends 6% smaller than in the measured structure from which it began. The calculation leaves out thermal and zero-point expansion.", "The strongest bonds, judged by their lengths, form separate C₁₁H₁₂O₃NCl₃ groups, and the shortest contact between those is H–O at 1.64 Å. Between atoms other than H it is O–O at 2.62 Å.", "No moments survive from a start with parallel spins.", "The band gap is indirect, from the zone-boundary point k = (0.5, 0.5, 0.5) to the zone-boundary point k = (0.5, 0, 0). The least direct gap lies at the zone-boundary point k = (0.5, 0, 0.5). Here k is in the reciprocal axes of the conventional cell."]}, "run_times": {"relaxation_and_ground_state": ["The learned potential PET-MAD, first guess at the structure, which DFT may not use (60 atoms): 49 s on 4 vCPUs (AMD EPYC).", "r²SCAN+rVV10 single point, 2 runs (60 atoms, 16 k-points, spin-polarised): 13 s each on 16 vCPUs (AMD EPYC).", "r²SCAN+rVV10 relaxation, 4 runs (60 atoms): from 22 s (12 k-points, 11 steps) to 47 s (16 k-points, 16 steps) on 16 vCPUs (AMD EPYC), summing to 2.0 min.", "r²SCAN+rVV10 single point with band energies, 3 runs (60 atoms, 16 k-points): from 13 s (bands at 30 k-points) to 27 s (bands at 95 k-points) on 16 vCPUs (AMD EPYC), summing to 58 s.", "Together these used 58 vCPU-minutes."]}}